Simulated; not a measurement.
{"formula": "Sc4Ir2CuZn", "space_group": "R-3m", "property": "optical response and colour of a metal", "method": {"name": "r²SCAN", "program": "dft", "known_error": "In our tests on 21 metals, its reflectance near 633 nm missed the measured one by 4 percentage points in the median, but by 19 to 28 in copper, TiN and AuAl₂, and in an earlier test by 38 in VN."}, "notes": ["The spectrum is that of independent particles, without local fields or spin–orbit coupling. The free electrons' damping isn't calculated, but taken as 0.1 eV. The transitions between bands are smeared by 0.1 eV, and their lifetimes, which would smooth peaks and dips, are left out.", "A reflectance is a flat surface's at normal incidence, and the colour is that of its mirror reflection in daylight. They and ε are means over polarisations. The film is free-standing and has that mean ε, and the sunlight is AM1.5G. The sphere is far smaller than the wavelength, and a value for a range is a mean over photon energy. The dip is the lowest clear local minimum from 390 to 750 nm, and its place is only rough.", "The lowest plasmon is taken as the first energy at which ε₁ rises through zero with an ε₂ under 2, or under 5 if that zero is sharp. The strongest peak of energy loss can lie far higher. Over 8 eV ε₁ often grazes zero, so the plasmon can be many eV wide, and another zero could have counted. Its energy hasn't been tested against measurement."], "structure": {"cell": {"a": 4.585, "c": 22.451}, "sites": [["Sc", "6c", 0, 0, 0.1234], ["Sc", "6c", 0, 0, 0.3735], ["Ir", "6c", 0, 0, 0.2494], ["Cu", "3a", 0, 0, 0], ["Zn", "3b", 0, 0, 0.5]], "relaxed_in": "r²SCAN", "starting_structure": "a calculated one from the Alexandria database"}, "values": {"unscreened_plasma_energy_of_free_electrons_eV": 4.92, "polarisation_of_plasmon_and_onset": "none, as they are those of the mean ε", "lowest_plasmon_eV": 13.74, "interband_onset_eV": null, "reflectance_percent": {"450 nm": 36, "550 nm": 35, "633 nm": 43, "650 nm": 44}, "permittivity_at_633_nm": {"ε1": -0.44, "ε2": 9.8}, "dip_in_reflectance": {"wavelength_nm": 540, "reflectance_percent": 35}, "interband_ε2": {"0.5 eV": 37, "0.75 eV": 48, "1 eV": 28, "1.25 eV": 16, "1.5 eV": 11, "2 eV": 9.3, "3 eV": 9.8, "5 eV": 13}, "plasmonic_quality_−ε1/ε2_at_633_nm": 0.04, "colour_CIELAB": {"L*": 67, "a*": 5, "b*": 1, "C*": 6}, "sunlight_absorbed_by_an_opaque_piece_percent": 45, "daylight_through_a_10_nm_film_percent": 44, "width_of_hyperbolic_range_eV": 0.0, "absorption_of_a_small_sphere_in_water_um2_per_um3": {"400 to 700 nm": 19, "700 to 1350 nm": 8.7}, "mean_interband_ε2_from_800_to_2500_nm": 29}, "ground_state": {"method": "r²SCAN", "program": "dft", "energy_above_hull_meV_per_atom": 7, "magnetic_order": "none"}, "notes_on_the_results": {"notes": ["The mean ε₁ first rises through zero at 2.02 eV, but with an ε₂ of 9.5 that is too damped to count as a plasmon. The lowest zero that is sharp, or has little loss, is the plasmon at 13.74 eV.", "Up to 8 eV, the mean ε₂ of the transitions between bands has local peaks of 48 at 0.7 eV and 15 at 4.6 eV. It is already over 1 at 0.3 eV, the lowest energy that is looked at, so no onset is given. A clear window, in which it stays under 1 just above the plasmon, is looked for only where the plasmon lies under 5 eV.", "Between 0.5 and 5 eV, a small sphere of it in water absorbs with its most prominent peak at 2.08 eV, where its cross-section for each volume is 20 μm² per μm³ and ε is 0.42 + 9.1i. By 5 eV that cross-section has risen further, to 42. The sphere's plasmon needs ε₁ near −3.5 and a small ε₂.", "From 4.66 eV to 4.73 eV, ε₁ is negative for one polarisation and positive for another. But to count as hyperbolic it has to be larger in size than ε₂ in both, and no such range is 0.05 eV wide. Within that stretch it comes nearest at 4.69 eV, where ε is 0.50 + 15i across c and −0.45 + 15i along c."]}, "run_times": {"this_property": ["r²SCAN single point with independent-particle optics (8 atoms, 500 k-points, 127 bands, k·p interpolation between the k-points): 82 s on 4 vCPUs (AMD EPYC)."]}}